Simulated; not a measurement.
{"formula": "NaLi2Sb3S6", "space_group": "C2/m", "property": "Bader charges", "method": {"name": "r²SCAN, with Bader's analysis of the density", "program": "our DFT code", "known_error": "In our tests on over 100 crystals, our DFT code's and VASP's mean charges of an element differed by 0.01 e in the median, and by about 0.3 e at most, in perchlorates, where our DFT code's match a calculation with all the electrons."}, "notes": ["Sites are numbered by element in the order of the structure's list, and are given only where an element's atoms differ by 0.05 e or more.", "A Bader charge is not an oxidation state: in a salt it's usually smaller, and in an alloy it also counts how the atoms share the space.", "Our own script averages the atoms' charges, and gives any maximum of the density on a bond between two like atoms of a non-metal or metalloid to those atoms.", "The values leave out spin–orbit coupling."], "caution": "The crystal's structure or ground state is in some doubt; see the notes after the results.", "structure": {"cell": {"a": 17.074, "b": 3.912, "c": 7.943, "beta": 101.86}, "sites": [["Na", "2a", 0, 0, 0], ["Li", "4i", 0.3372, 0, 0.6893], ["Sb", "2c", 0, 0, 0.5], ["Sb", "4i", 0.3288, 0, 0.1718], ["S", "4i", 0.1695, 0, 0.599], ["S", "4i", 0.1783, 0, 0.1065], ["S", "4i", 0.4873, 0, 0.7334]], "relaxed_in": "r²SCAN", "starting_structure": "a calculated one from the Alexandria database"}, "values": {"mean_charges_e": {"Na": 0.86, "Li": 0.91, "Sb": 1.29, "S": -1.09}, "charges_of_unlike_sites_e": {"S1": -1.01, "S2": -1.11, "S3": -1.15}, "mean_basin_volumes_Å3": {"Na": 9.4, "Li": 4.0, "Sb": 20.5, "S": 30.1}}, "ground_state": {"method": "r²SCAN", "program": "our DFT code", "energy_above_hull_meV_per_atom": 60, "magnetic_order": "none"}, "notes_on_the_results": {"notes": ["The remaining notes are on the crystal's structure and ground state.", "Without spin–orbit coupling, a narrow gap in r²SCAN of a compound of Sb, Te, Hg or Tl can be too wide as well as too narrow."]}, "run_times": {"this_property": ["Our DFT code, r²SCAN single point with Bader charges (12 atoms, 160 k-points): 32 s on 4 vCPUs (Intel Xeon)."]}}